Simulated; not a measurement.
{"formula": "Tl2Ag3(PO4)3", "space_group": "C2/c", "property": "band gap", "method": {"name": "HSE06, without phonons or spin–orbit coupling, but for the values that name the coupling", "program": "dft", "known_error": "In our tests on 80 compounds of Cu or Ag, HSE06 missed the measured gap by 0.35 eV on average, and was usually too narrow."}, "notes": ["The change that spin–orbit coupling makes to the gap is from HSE06 made self-consistent with it.", "Coordinates of k are in the reciprocal axes of the conventional cell."], "values": {"band_gap_eV": 2.08, "gap_type": "indirect, but nearly direct", "valence_top_at": "zone-boundary point k = (0.5, 0.5, 0)", "conduction_bottom_at": "Γ", "least_direct_gap_eV": 2.1, "least_direct_gap_at": "Γ", "band_gap_with_spin_orbit_eV": 2.05, "gap_type_with_spin_orbit": "direct, or nearly so", "least_direct_gap_with_spin_orbit_eV": 2.05}, "structure": {"cell": {"a": 12.88, "b": 13.044, "c": 6.727, "beta": 114.53}, "sites": [["Tl", "8f", 0.2291, 0.3463, 0.1616], ["Ag", "4a", 0, 0, 0], ["Ag", "4e", 0, 0.2097, 0.25], ["Ag", "4e", 0, 0.5089, 0.25], ["P", "4e", 0, 0.7746, 0.25], ["P", "8f", 0.2327, 0.398, 0.6327], ["O", "8f", 0.0504, 0.2934, 0.9551], ["O", "8f", 0.0864, 0.1508, 0.719], ["O", "8f", 0.1492, 0.071, 0.3432], ["O", "8f", 0.1673, 0.3361, 0.4201], ["O", "8f", 0.1586, 0.4948, 0.624], ["O", "8f", 0.2637, 0.17, 0.1749]], "relaxed_in": "r²SCAN", "starting_structure": "a measured one from the Crystallography Open Database"}, "ground_state": {"method": "r²SCAN", "program": "dft", "energy_above_hull_meV_per_atom": 1, "band_gap_eV": 0.81, "band_gap_with_spin_orbit_eV": 0.77, "magnetic_order": "none"}, "run_times": {"this_property": ["HSE06 single point with band energies (40 atoms, 36 k-points, bands at 6 k-points): 66 s on 32 vCPUs (Intel Xeon).", "HSE06 single point (40 atoms, 12 k-points): 27 s on 16 vCPUs (AMD EPYC).", "HSE06+SOC single point (40 atoms, 12 k-points): 2.2 min on 32 vCPUs (Intel Xeon).", "Together these used 1.9 vCPU-hours."]}}